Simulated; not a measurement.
{"formula": "NbTe3O9", "space_group": "Cc", "property": "orbital make-up of the electronic states", "method": {"name": "r²SCAN, with Löwdin's projections of the states", "program": "our DFT code", "known_error": "In our tests on 61 crystals, our DFT code and VASP agreed within 0.05 eV on a centre and 1 point on a share nine times in ten, but another choice of orbitals often changes a share by 10 to 60% of itself, and typically moves a centre by 0.1 eV, or by 0.3 for an early metal's d and 0.7 for a metal's p."}, "notes": ["Our DFT code projects the states on free atoms' orbitals, made orthogonal by Löwdin's method, and our own script averages over energy, so counts and shares are approximate.", "A shell's centre is the mean energy of the middle 80% of its filled states, over all its element's atoms, and its marks are the means around their 10% and 90% points. Its count includes its share of the bonds, so a formally empty shell has one too.", "What a shell has below the lowest energy that is counted, as in the 2s bands of N, O and F, is left out, so its count can be short.", "Energies are from the valence-band top, and states are counted down to −12 eV, or −17 for Te 5s. A shell may have gaps between its marks, so its centre is a mean and needn't be a level. Weight in a distant band can pull a mark far out, and the centre too.", "The shares of the highest filled and the lowest empty state are means over any states that are degenerate with them. Those within 0.3 eV can differ, since a flatter band nearby can outweigh that state.", "The rest of the states lies in shells that aren't named, such as most elements' outer s, or in no orbital, as between the atoms. Most metals' empty p shells aren't projected on, so their neighbours' counts and shares take in part of that weight.", "These states are calculated without spin–orbit coupling, which would split Te 5p.", "The remaining notes are on the crystal's structure and ground state.", "r²SCAN can choose the wrong magnetic order, or give one to a crystal that really has none."], "caution": "The crystal's structure or ground state is in some doubt; see the notes after the results.", "structure": {"cell": {"a": 13.608, "b": 7.012, "c": 9.464, "beta": 119.99}, "sites": [["Nb", "4a", 0, 0.2431, 0], ["Te", "4a", 0.0829, 0.2352, 0.4608], ["Te", "4a", 0.2306, 0.4872, 0.8189], ["Te", "4a", 0.3494, 0.0936, 0.0964], ["O", "4a", 0.0056, 0.1853, 0.1881], ["O", "4a", 0.0912, 0.0311, 0.9801], ["O", "4a", 0.1386, 0.3992, 0.0999], ["O", "4a", 0.1999, 0.2432, 0.7016], ["O", "4a", 0.2129, 0.2735, 0.4369], ["O", "4a", 0.3505, 0.3408, 0.0142], ["O", "4a", 0.3579, 0.3973, 0.33], ["O", "4a", 0.4026, 0.0246, 0.4691], ["O", "4a", 0.4912, 0.1243, 0.2821]], "relaxed_in": "r²SCAN", "starting_structure": "a calculated one from the Alexandria database"}, "values": {"filled_shells": {"Nb 4d": {"electrons_per_atom": 2.5, "centre_eV": -4.52, "lower_mark_eV": -7.0, "upper_mark_eV": -2.4}, "Te 5s": {"electrons_per_atom": 1.3, "centre_eV": -8.82, "lower_mark_eV": -11.7, "upper_mark_eV": -1.3}, "Te 5p": {"electrons_per_atom": 1.8, "centre_eV": -5.22, "lower_mark_eV": -7.1, "upper_mark_eV": -1.9}, "O 2p": {"electrons_per_atom": 4.9, "centre_eV": -3.39, "lower_mark_eV": -6.8, "upper_mark_eV": -1.6}}, "shares_within_0.3_eV_of_the_valence_band_top_percent": {"O 2p": 62, "Te 5s": 20, "Te 5p": 13, "Nb 4d": 2, "the rest": 5}, "shares_within_0.3_eV_of_the_conduction_band_bottom_percent": {"O 2p": 57, "Te 5s": 23, "Te 5p": 11, "Nb 4d": 3, "the rest": 5}, "shares_of_the_highest_filled_state_percent": {"O 2p": 64, "Te 5s": 20, "Te 5p": 12, "Nb 4d": 1, "the rest": 4}, "shares_of_the_lowest_empty_state_percent": {"O 2p": 56, "Te 5s": 22, "Te 5p": 12, "Nb 4d": 4, "the rest": 6}}, "ground_state": {"method": "r²SCAN", "program": "our DFT code", "energy_above_hull_meV_per_atom": 99, "magnetic_order": "antiferromagnetic"}, "notes_on_the_results": {"notes": ["The remaining notes are on the crystal's structure and ground state.", "Where a spin is spread over several atoms, as here, the gap in r²SCAN was typically about half of HSE06's in our tests.", "By the formula's charges, its Te has a partly filled s shell, so in the real crystal those ions may split into two valences, and have no moments. In our tests the lowest forms of BaBiO₃, SrBiO₃ and BiO₂ had two Bi sites and no moments."]}, "run_times": {"this_property": ["Our DFT code, r²SCAN single point with density of states (26 atoms, 6×6×6 k-mesh, 10×10×10 k-mesh for the density of states, spin-polarised): 14 min on 16 vCPUs (AMD EPYC)."]}}